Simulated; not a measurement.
{"formula": "Cs3Bi3PaSe8", "space_group": "R-3m", "property": "magnetic ground state among collinear orders", "method": {"name": "r²SCAN+rVV10", "program": "dft", "known_error": "On compounds of Ce, Yb and the actinides in our tests, it told rightly whether a magnet has a net moment or is an antiferromagnet in 29 of 41, and gave moments to 30 of 43 that have no magnetic order. Its competing phases and elements may have used any of our builds. Put on one zero, their energies agreed within 0.13 meV per atom in nine of ten, but about one magnetic run in fifty ended in another state."}, "notes": ["The moments are spins alone, and a site's is that within a sphere whose radius is about 0.4 of its atom's shortest bond.", "The values with spin–orbit coupling rest on a further run, with no atom moved and the spins started along c. All the others leave it out.", "Few compounds of Pa have been made, so a missing competing phase is likelier than usual.", "A partly filled 5f shell has several states in r²SCAN, and a calculation can end in one that is up to 0.1 eV per atom above the lowest, with another gap and another ranking of the magnetic orders.", "The moments on protactinium are the spins alone, without the orbital moment, which opposes the spin and is usually as large or larger. The real moments on protactinium, and their order, may be quite different, or they may vanish.", "r²SCAN puts the filled 5f levels of protactinium too high and the empty ones too low, so the real gap may be much wider than r²SCAN's.", "With spin–orbit coupling a gap in r²SCAN+rVV10 is usually too narrow, so it needn't be nearer the real one than the gap without.", "The nearest spins form triangles, whose three spins can't all be opposed. So a non-collinear order, which this search leaves out, may be lower."], "caution": "Some of these results are doubtful; see the notes after them.", "values": {"magnetic_order": "antiferromagnetic", "kind_of_order_is_decided_in_this_method": false, "net_moment_μB_per_formula_unit": 0.0, "site_moments_μB": {"Pa": [0.98, -0.98]}, "with_spin_orbit": {"sizes_of_spin_moments_μB": {"Pa": 0.81}}, "without_it_on_the_same_k_points": {"sizes_of_spin_moments_μB": {"Pa": 0.98}}, "list_of_orders": [{"order": "the ground state's order (spins opposed in 2/3 of the Pa–Pa pairs at 8.50 Å and 2/3 at 9.81 Å)", "energy_meV_per_magnetic_atom": -0.7}, {"order": "spins opposed in 2/3 of the Pa–Pa pairs at 8.50 Å and 1/3 at 9.81 Å", "energy_meV_per_magnetic_atom": -0.7}, {"order": "spins opposed in none of the Pa–Pa pairs at 8.50 Å and all at 9.81 Å", "energy_meV_per_magnetic_atom": -0.1}, {"order": "parallel spins", "energy_meV_per_magnetic_atom": 0}]}, "structure": {"cell": {"a": 8.496, "c": 25.472}, "sites": [["Cs", "9d", 0.5, 0, 0.5], ["Bi", "9e", 0.5, 0, 0], ["Pa", "3a", 0, 0, 0], ["Se", "6c", 0, 0, 0.2689], ["Se", "18h", 0.163, 0.837, 0.0629]], "relaxed_in": "r²SCAN+rVV10", "starting_structure": "a calculated one from the Alexandria database"}, "ground_state": {"method": "r²SCAN+rVV10", "program": "dft", "energy_above_hull_meV_per_atom": 21}, "notes_on_the_results": {"notes": ["By their coarse meshes of k-points, the list's energies can be several meV off.", "The magnetic order is undecided, since the lowest states are too close to rank with confidence. One of them has a net moment of 1.0 μB per formula unit, and the values are for another. Spins are opposed in 2/3 of the Pa–Pa pairs at 8.50 Å and in 2/3 at 9.81 Å. The spins form alternating (012) layers, 6.4 Å apart. With its spins parallel, the net moment is 1.00 μB per formula unit, which counts the spin outside the spheres too. The spins lie 8.5 Å or more apart and hardly couple, so they would be paramagnetic at all but the lowest temperatures.", "This is the lowest state found from five collinear starts. The list's distances and energies, per Pa, are from rougher runs with fewer k-points, on the structure relaxed from parallel spins. With the full k-points, and relaxed only where that promised a gain, this state lies 0.5 meV per Pa below parallel spins. Relaxing this order promised next to no gain, so its structure is the one to which the parallel start relaxed. The list leaves out the state without moments, which lies at +522."]}}